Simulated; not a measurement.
{"material": "amorphous SiO₂/largely crystalline HfO₂ with an oxide layer of 50% La and 50% Tm", "family": "dipole layers between amorphous silica and largely crystalline hafnia", "design": {"dopant": "La", "codopant": "Tm", "share": 50}, "added_cations_1e14_per_cm2": {"La": 3.63, "Tm": 3.63}, "method": "Learned potentials made this structure. NEP89 quenched the two films, and PET-MAD relaxed them, and then, with every mass set to 25 u, melted the middle of the stack at 5000 K, held it at 3200 K for 4.5 ps, cooled it to 1400 K in 9 ps and then to 100 K, and relaxed it. r²SCAN in our DFT code at 500 eV (PAW, Γ point, dipole correction) then relaxed it for up to 12 steps, towards 0.12 eV/Å. Atoms tagged 0 stayed where the potentials put them, and those tagged 2 moved as one body. The undoped stacks' and crystalline oxides' values were calculated beforehand in our DFT code, with the same PAW files. A threshold shift is the vacuum step of a blank, which is the same stack with a layer of HfO₂, less this stack's. The learned potential is poor for open 4f shells, so it melted Lu in place of Tm, and only the DFT relaxation tells the two apart. There Tm is trivalent, with its 4f electrons held in the core, so their levels are left out of the gap.", "check_against_measurements": "This method missed its check: for six elements, differences between mean shifts were 0.32 V off, where 0.25 was allowed and predicting no change gives 0.44. That supports a large change's direction, and not its size. The other quantities are unchecked. No measured shift was compared for Tm.", "limits": "There is no silicon channel, gate metal or fixed charge, and the layer was put at the interface by hand. The potentials have no explicit long-range electrostatics. PET-MAD's energies favour large dipoles more than r²SCAN's do, so it probably exaggerates differences between layers. The slab's free faces can set its gap. The melt's height is fixed by an assumed volume for each oxide, which the added thickness mostly repeats.", "note": "This is one small glass. Its step scatters from glass to glass by 0.6 to 1.2 V, depending on the layer, so only the mean of many is a prediction. A state's shares are as our DFT code divides it among the atoms, and another division would give other shares.", "caution": "Some of these results are doubtful; see the notes after them.", "zero_of_the_shifts": "The blank only adds HfO₂ to HfO₂, which should shift nothing, yet its vacuum step lies 0.26 ± 0.05 V from that of the stack with no layer, for an unknown cause. So the zero of these shifts is unsure by about that much, and those from the blank were mostly more negative than the measured ones.", "threshold_shift_of_all_cells_V": {"mean": -0.441, "standard_error": 0.075, "cells": 128, "mean_from_the_stack_with_no_layer": -0.177}, "r2SCAN": {"vacuum_step_hafnia_less_silica_eV": -2.291, "slab_gap_eV": 3.576, "highest_filled_state_shares": {"O": 0.94, "Si": 0.01, "Hf": 0.01, "La": 0.02, "Tm": 0.02}, "lowest_empty_state_shares": {"O": 0.4, "Si": 0.0, "Hf": 0.6, "La": 0.0, "Tm": 0.0}, "threshold_shift_V": 1.517, "largest_force_left_eV_per_angstrom": 0.076, "dopants": {"La": {"effective_coordination_number": 4.91, "oxygen_bond_angstrom": 2.413, "share_of_its_oxygens_on_Si": 0.63, "share_of_its_oxygens_on_Hf": 0.32}, "Tm": {"effective_coordination_number": 5.64, "oxygen_bond_angstrom": 2.215, "share_of_its_oxygens_on_Si": 0.32, "share_of_its_oxygens_on_Hf": 0.68}}, "Si_O_Si_bridges": 41, "oxygens_on_one_Si": 15, "O_O_bonds": 0}, "structure_from_the_learned_potentials": {"cell_angstrom": [10.5, 10.5, 29.0], "elements": "O O O O O O Si O O O O Si O Si O O O O O O Si Si O O O Si O O Si Si O O Si O O O Si Si O O O Si O Si O Si O O O O O Si Si Si O O Si Si O Si O Si O Si O O O Si O O O Si O O O Hf O O O Hf Hf Hf O O O Hf Hf O O O O O O O O O O O Hf O O Hf O Hf O Hf O O Hf Hf O O Hf O O Hf Hf Hf O O O O O Hf Hf Hf O O O O O O Hf O O O Hf Hf O O Hf Hf O O O La O O La Tm O O O Tm O Tm La O O Tm La O O O", "tags": "10001101011011010100010001101011110100110100101110011000110110110010001012112222121121221212222111111221211221212112211222212111121221121112221211111111111111111111", "positions_angstrom": [[8.333, 6.312, 14.908], [0.661, 9.747, 8.029], [6.392, 0.08, 5.764], [7.056, 6.276, 7.654], [9.102, 0.976, 11.882], [6.698, 4.564, 9.753], [3.548, 4.322, 8.276], [5.304, 9.747, 13.93], [1.014, 5.761, 5.406], [4.317, 8.216, 8.42], [7.522, 1.732, 15.802], [2.032, 4.522, 5.705], [3.258, 6.466, 11.828], [5.739, 8.541, 9.244], [0.21, 8.219, 5.911], [8.714, 2.128, 9.36], [8.786, 9.761, 6.754], [3.457, 5.392, 9.463], [6.623, 9.384, 8.178], [3.448, 2.837, 8.923], [7.683, 5.137, 8.585], [4.1, 9.833, 15.04], [4.848, 4.446, 7.307], [6.923, 8.059, 5.829], [3.56, 4.6, 5.053], [10.248, 6.541, 9.393], [5.232, 4.32, 12.021], [0.083, 6.417, 7.818], [3.46, 9.25, 9.359], [8.781, 2.547, 7.778], [2.181, 6.177, 14.367], [10.133, 3.34, 11.318], [0.622, 9.313, 9.596], [2.103, 8.644, 9.945], [0.452, 0.403, 5.651], [1.416, 1.612, 12.085], [10.4, 6.648, 6.208], [6.131, 1.59, 6.332], [0.967, 5.961, 10.297], [0.355, 7.59, 15.816], [1.228, 3.154, 5.256], [1.068, 3.181, 12.097], [7.602, 1.926, 6.891], [0.953, 1.858, 6.217], [10.061, 8.106, 9.785], [5.069, 4.354, 5.7], [8.85, 5.78, 9.572], [4.355, 8.888, 16.39], [7.494, 2.911, 11.576], [2.431, 1.623, 6.827], [10.278, 2.245, 7.271], [0.239, 0.416, 12.097], [8.88, 2.33, 10.97], [3.51, 1.493, 8.019], [5.62, 2.829, 5.38], [5.017, 1.381, 7.485], [7.808, 3.34, 15.697], [6.696, 4.344, 11.406], [8.871, 6.285, 5.721], [2.478, 5.555, 10.749], [0.329, 0.125, 10.423], [7.275, 6.494, 6.062], [7.57, 5.4, 12.404], [7.128, 5.603, 13.987], [2.263, 4.556, 7.317], [8.531, 4.134, 7.647], [6.341, 7.563, 10.327], [10.399, 9.663, 6.584], [6.222, 5.468, 5.308], [3.064, 0.186, 8.828], [2.269, 4.081, 11.461], [7.186, 9.444, 6.643], [7.416, 9.413, 16.362], [4.021, 10.188, 23.934], [10.437, 0.783, 13.929], [9.316, 7.985, 19.746], [9.257, 2.541, 21.933], [7.517, 7.748, 23.889], [7.523, 10.19, 23.937], [5.768, 3.789, 23.517], [5.779, 2.219, 19.791], [7.52, 1.13, 22.412], [9.453, 9.163, 17.971], [7.568, 1.171, 20.274], [4.019, 2.495, 23.884], [0.635, 9.428, 14.548], [4.023, 6.375, 22.411], [9.27, 0.011, 22.123], [4.445, 3.465, 18.969], [4.018, 4.938, 23.942], [9.116, 8.966, 14.491], [2.263, 2.535, 21.932], [0.523, 4.935, 23.947], [9.265, 7.789, 21.931], [5.772, 0.012, 22.12], [9.553, 4.247, 19.081], [6.808, 4.103, 14.61], [7.661, 6.619, 20.316], [0.539, 0.043, 18.368], [2.114, 4.376, 19.177], [7.236, 3.652, 19.874], [5.773, 9.04, 23.509], [5.766, 2.538, 21.929], [3.914, 5.339, 18.404], [7.518, 4.94, 23.946], [9.114, 2.508, 19.846], [3.98, 1.305, 20.305], [0.513, 2.493, 23.887], [9.267, 3.79, 23.521], [2.305, 8.091, 19.746], [5.772, 5.259, 22.127], [4.23, 9.009, 19.496], [7.52, 6.378, 22.417], [3.96, 6.562, 20.27], [2.115, 9.323, 18.122], [2.274, 9.037, 23.51], [0.524, 6.372, 22.414], [7.65, 0.001, 17.997], [3.741, 0.778, 15.676], [2.279, 7.784, 21.925], [7.513, 2.497, 23.89], [4.027, 7.746, 23.882], [9.271, 5.263, 22.134], [2.424, 2.548, 19.756], [4.02, 1.126, 22.409], [8.852, 7.938, 16.199], [0.453, 6.73, 20.165], [9.027, 6.669, 18.002], [0.527, 1.623, 20.182], [0.528, 7.743, 23.881], [9.252, 1.303, 18.2], [2.272, 5.257, 22.124], [9.271, 9.042, 23.514], [3.91, 5.483, 16.461], [9.323, 3.542, 15.175], [0.521, 10.184, 23.94], [7.661, 5.204, 18.682], [5.744, 7.774, 19.836], [2.361, 6.785, 18.183], [2.268, 0.009, 22.121], [0.519, 1.125, 22.414], [2.269, 3.789, 23.517], [2.092, 1.508, 18.087], [5.773, 7.788, 21.925], [2.708, 9.065, 14.517], [7.706, 0.222, 14.173], [0.465, 9.264, 20.027], [0.557, 0.045, 16.306], [0.797, 2.267, 15.625], [2.758, 7.314, 16.073], [4.766, 9.507, 10.352], [0.901, 4.583, 16.419], [7.48, 4.08, 17.096], [3.871, 0.043, 17.764], [5.865, 0.913, 18.231], [0.551, 5.484, 18.266], [5.005, 7.88, 12.247], [1.096, 3.711, 13.647], [0.674, 9.411, 12.562], [0.187, 5.434, 14.702], [3.816, 4.773, 13.802], [5.839, 6.235, 18.48], [7.317, 9.017, 19.365], [5.725, 6.43, 13.98]]}, "structure_after_r2SCAN": {"cell_angstrom": [10.5, 10.5, 29.0], "elements": "O O O O O O Si O O O O Si O Si O O O O O O Si Si O O O Si O O Si Si O O Si O O O Si Si O O O Si O Si O Si O O O O O Si Si Si O O Si Si O Si O Si O Si O O O Si O O O Si O O O Hf O O O Hf Hf Hf O O O Hf Hf O O O O O O O O O O O Hf O O Hf O Hf O Hf O O Hf Hf O O Hf O O Hf Hf Hf O O O O O Hf Hf Hf O O O O O O Hf O O O Hf Hf O O Hf Hf O O O La O O La Tm O O O Tm O Tm La O O Tm La O O O", "tags": "10001101011011010100010001101011110100110100101110011000110110110010001012112222121121221212222111111221211221212112211222212111121221121112221211111111111111111111", "positions_angstrom": [[8.13, 5.97, 14.816], [0.661, 9.747, 8.029], [6.392, 0.08, 5.764], [7.056, 6.276, 7.654], [8.922, 0.828, 11.799], [6.644, 4.5, 9.662], [3.548, 4.322, 8.276], [5.074, 9.4, 13.722], [1.014, 5.761, 5.406], [4.268, 8.23, 8.319], [7.261, 1.429, 15.387], [2.032, 4.522, 5.705], [3.088, 6.268, 11.869], [5.694, 8.492, 9.156], [0.21, 8.219, 5.911], [8.66, 2.081, 9.333], [8.786, 9.761, 6.754], [3.413, 5.374, 9.478], [6.623, 9.384, 8.178], [3.448, 2.837, 8.923], [7.683, 5.137, 8.585], [3.869, 9.462, 14.827], [4.848, 4.446, 7.307], [6.923, 8.059, 5.829], [3.56, 4.6, 5.053], [10.211, 6.504, 9.379], [5.074, 4.244, 11.851], [0.083, 6.417, 7.818], [3.43, 9.231, 9.32], [8.781, 2.547, 7.778], [1.947, 5.862, 14.268], [10.025, 3.183, 11.355], [0.584, 9.266, 9.57], [2.077, 8.627, 9.922], [0.452, 0.403, 5.651], [1.315, 1.38, 12.035], [10.4, 6.648, 6.208], [6.131, 1.59, 6.332], [0.891, 5.864, 10.281], [0.138, 7.229, 15.646], [1.228, 3.154, 5.256], [0.997, 2.95, 12.021], [7.602, 1.926, 6.891], [0.953, 1.858, 6.217], [10.025, 8.061, 9.763], [5.069, 4.354, 5.7], [8.816, 5.752, 9.6], [4.159, 8.516, 16.171], [7.366, 2.83, 11.509], [2.431, 1.623, 6.827], [10.278, 2.245, 7.271], [0.066, 0.238, 12.011], [8.753, 2.22, 10.944], [3.51, 1.493, 8.019], [5.62, 2.829, 5.38], [5.017, 1.381, 7.485], [7.617, 3.006, 15.344], [6.556, 4.239, 11.287], [8.871, 6.285, 5.721], [2.372, 5.402, 10.726], [0.188, 0.084, 10.34], [7.275, 6.494, 6.062], [7.358, 5.345, 12.287], [6.902, 5.378, 13.875], [2.263, 4.556, 7.317], [8.531, 4.134, 7.647], [6.298, 7.42, 10.143], [10.399, 9.663, 6.584], [6.222, 5.468, 5.308], [3.064, 0.186, 8.828], [2.143, 3.884, 11.339], [7.186, 9.444, 6.643], [7.216, 9.049, 16.185], [3.773, 9.676, 23.709], [10.273, 0.463, 13.781], [9.076, 7.495, 19.553], [9.009, 2.029, 21.707], [7.269, 7.236, 23.663], [7.275, 9.678, 23.711], [5.52, 3.277, 23.291], [5.523, 1.736, 19.558], [7.272, 0.618, 22.186], [9.205, 8.718, 17.828], [7.322, 0.672, 20.055], [3.77, 1.983, 23.658], [0.407, 9.06, 14.326], [3.775, 5.863, 22.185], [9.022, -0.501, 21.897], [4.171, 2.958, 18.736], [3.77, 4.426, 23.717], [8.893, 8.59, 14.276], [2.015, 2.023, 21.706], [0.275, 4.423, 23.721], [9.017, 7.277, 21.706], [5.524, -0.5, 21.894], [9.307, 3.785, 18.921], [6.576, 3.842, 14.363], [7.407, 6.103, 20.105], [0.303, -0.426, 18.149], [1.866, 3.896, 18.996], [6.976, 3.147, 19.577], [5.525, 8.528, 23.283], [5.518, 2.026, 21.703], [3.658, 4.851, 18.193], [7.27, 4.428, 23.721], [8.866, 2.028, 19.618], [3.728, 0.797, 20.071], [0.265, 1.981, 23.662], [9.019, 3.278, 23.296], [2.07, 7.628, 19.541], [5.524, 4.747, 21.901], [3.993, 8.502, 19.277], [7.272, 5.866, 22.191], [3.731, 6.049, 20.062], [1.885, 8.848, 17.884], [2.026, 8.525, 23.284], [0.276, 5.86, 22.189], [7.42, -0.484, 17.877], [3.494, 0.393, 15.496], [2.031, 7.272, 21.699], [7.265, 1.984, 23.664], [3.779, 7.234, 23.657], [9.023, 4.75, 21.909], [2.179, 2.069, 19.538], [3.772, 0.614, 22.184], [8.655, 7.588, 16.006], [0.206, 6.239, 19.991], [8.811, 6.226, 17.82], [0.279, 1.12, 19.966], [0.28, 7.231, 23.656], [8.996, 0.855, 17.974], [2.024, 4.745, 21.899], [9.023, 8.529, 23.289], [3.65, 5.074, 16.276], [9.125, 3.215, 14.813], [0.273, 9.672, 23.714], [7.433, 4.73, 18.424], [5.5, 7.256, 19.615], [2.112, 6.314, 18.012], [2.02, -0.503, 21.895], [0.271, 0.613, 22.188], [2.021, 3.276, 23.291], [1.844, 1.052, 17.867], [5.525, 7.275, 21.699], [2.463, 8.712, 14.346], [7.432, -0.168, 13.899], [0.253, 8.769, 19.817], [0.282, -0.381, 16.118], [0.612, 1.893, 15.462], [2.503, 7.0, 15.942], [4.755, 9.392, 10.317], [0.631, 4.153, 16.253], [7.361, 3.683, 16.798], [3.638, -0.381, 17.564], [5.64, 0.458, 18.005], [0.298, 5.025, 18.099], [4.98, 7.491, 12.041], [1.09, 3.413, 13.584], [0.441, 9.175, 12.351], [-0.03, 5.079, 14.537], [3.625, 4.499, 13.721], [5.594, 5.729, 18.259], [7.075, 8.504, 19.204], [5.522, 6.212, 13.967]]}, "notes_on_the_results": {"known_limit": "Where our DFT code holds a lanthanide's 4f shell in the core, it uses pslibrary's PAW files with an added f projector. That projector was set by agreement with VASP, so a repeat in VASP isn't wholly independent. "}, "run_times": ["melt and quench of 2 cells with the learned potential PET-MAD, 64 runs (164 atoms): 2,121 to 5,505 s each on 4 vCPUs (AMD EPYC, Intel Xeon).", "r²SCAN relaxation in our DFT code, 128 runs (164 atoms): 119 to 1,366 s each on 16 vCPUs (AMD EPYC, Intel Xeon).", "HSE06 single point in our DFT code, 4 runs (164 atoms): 464 to 1,400 s each on 16 vCPUs (AMD EPYC, Intel Xeon)."]}